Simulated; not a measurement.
{"formula": "FeCu3Al4", "space_group": "P4/mmm", "property": "relaxed structure and formation energy", "method": {"name": "r²SCAN", "program": "dft", "known_error": "On magnetic metals in our tests, it missed measured formation enthalpies by 0.08 eV per atom and volumes by 2% on average. Its competing phases and elements may have used one too. Put on one zero, their energies agreed within 0.13 meV per atom in nine of ten, but about one magnetic run in fifty ended in another state."}, "notes": ["A learned potential took the relaxation's first steps, and DFT finished it. No distortion of lower symmetry was looked for, except any that an order of spins or orbitals brings, so the crystal may be unstable against one.", "The hull is built from a list of measured and predicted phases of these elements, in the same method. Most of those were relaxed by a learned potential and then loosely by DFT, which in a few left the potential's cell as it was.", "In our tests the cohesive energies of 22 transition metals missed by 0.4 eV per atom on average, and a compound carries its elements' errors in proportion.", "The states at the Fermi level are averaged over about 0.1 eV.", "A label such as Cu1 counts that element's sites, in the structure's order.", "The formation energy is relative to ferromagnetic bcc Fe, fcc Cu and fcc Al.", "Our list of phases has no other structure of this formula, so none was compared.", "r²SCAN puts the magnetic metals Cr, Fe and Co too low in energy beside many of their compounds, so one that has been made can seem unstable, most of all where that element is among its competing phases. In our tests, the formation energies of CoSb, Co₂P, Zr₂Co, HfCo₂, FeGe, FeSi and Cr₃Si lay about 0.1 to 0.2 eV per atom above measured ones, but those of Pt's alloys with Cr or Fe (CrPt₃, FePt, FePt₃ and Fe₃Pt) lay about as far below.", "r²SCAN can give a metal moments that are too large, or that the real one lacks, and can choose the wrong order."], "values": {"formation_energy_eV_per_atom": -0.224, "energy_above_hull_meV_per_atom": 27, "cohesive_energy_eV_per_atom": 4.06, "band_gap_eV": 0.0, "states_at_fermi_level_per_eV_per_atom": 0.2, "unenhanced_sommerfeld_coefficient_mJ_per_K2_per_mol_of_atoms": 0.47, "density_g_per_cm3": 5.84, "volume_Å3_per_atom": 12.59, "magnetic_order": "antiferromagnetic", "kind_of_order_is_decided_in_this_method": true, "net_moment_μB_per_formula_unit": 0.0, "dimensions_of_bonding": 3, "is_polar": false, "nearest_neighbours_Å": {"Fe–Al": 2.45, "Cu–Al": 2.55}, "neighbours": {"Fe": "8 Al at 2.45 Å, 2 Cu at 2.90 Å and 4 Fe at 2.91 Å", "Cu1": "8 Al at 2.57 Å and 4 Cu at 2.91 Å", "Cu2": "8 Al (4 at 2.55 and 4 at 2.59 Å), 1 Fe at 2.90 Å and 4 Cu at 2.91 Å", "Al1": "4 Fe at 2.45 Å, 4 Cu at 2.59 Å and 5 Al (1 at 2.66 and 4 at 2.91 Å)", "Al2": "8 Cu (4 at 2.55 and 4 at 2.57 Å) and 4 Al at 2.91 Å"}, "lowest_mixture_of_other_formulas": [{"formula": "FeCu2Al4", "space_group": "R-3m", "share_of_atoms": 0.625, "formation_energy_eV_per_atom": -0.259, "structure_is_by_analogy": true}, {"formula": "Cu9Al4", "space_group": "P-43m", "share_of_atoms": 0.232, "formation_energy_eV_per_atom": -0.23, "structure_is_from": "the Materials Project"}, {"formula": "FeCuAl2", "space_group": "P4/mmm", "share_of_atoms": 0.143, "formation_energy_eV_per_atom": -0.254, "structure_is_from": "Alexandria"}], "energy_above_that_mixture_meV_per_atom": 27}, "structure": {"cell": {"a": 2.912, "c": 11.874}, "sites": [["Fe", "1a", 0, 0, 0], ["Cu", "1b", 0, 0, 0.5], ["Cu", "2g", 0, 0, 0.2438], ["Al", "2h", 0.5, 0.5, 0.1122], ["Al", "2h", 0.5, 0.5, 0.3703]], "relaxed_in": "r²SCAN", "before_relaxation": {"source": "a calculated one from the Alexandria database", "space_group": "P4/mmm", "cell": {"a": 2.938, "c": 11.946}, "sites": [["Fe", "1a", 0, 0, 0], ["Cu", "1b", 0, 0, 0.5], ["Cu", "2g", 0, 0, 0.2436], ["Al", "2h", 0.5, 0.5, 0.1117], ["Al", "2h", 0.5, 0.5, 0.3706]]}}, "notes_on_the_results": {"notes": ["The relaxed crystal is itself among the listed phases, one from Alexandria.", "Its electrons could fill whole bands, but these overlap the next by at least 1.74 eV."]}, "run_times": {"relaxation_and_ground_state": ["The learned potential PET-OMat, first guess at the structure, which DFT may not use (8 atoms): 10 s on 4 vCPUs (Intel Xeon).", "r²SCAN single point, 11 runs: from 7 s (8 atoms, 512 k-points, light settings) to 37 s (16 atoms, 242 k-points, spin-polarised, light settings) on 4 vCPUs (AMD EPYC), summing to 2.9 min.", "r²SCAN single point, 9 runs (spin-polarised): from 12 s (16 atoms, 200 k-points, light settings) to 40 s (32 atoms, 128 k-points, light settings) on 16 vCPUs (AMD EPYC), summing to 3.1 min.", "r²SCAN relaxation, 2 runs (8 atoms, 392 k-points): 14 s (5 steps) and 19 s (6 steps) on 4 vCPUs (AMD EPYC).", "r²SCAN relaxation, 7 runs: from 11 s (8 atoms, 864 k-points, 5 steps) to 24 s (16 atoms, 432 k-points, spin-polarised, 6 steps) on 16 vCPUs (AMD EPYC), summing to 2.0 min.", "r²SCAN single point with band energies (16 atoms, 432 k-points, bands at 121 k-points, spin-polarised): 33 s on 16 vCPUs (AMD EPYC).", "Together these used 1.7 vCPU-hours."]}}